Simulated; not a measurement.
{"step": "CH3N* → CH3* + N*", "face": "Ni(111)", "about": "Part of a network of reactions for the thermal atomic layer deposition of Ni on itself. The slab was cut from the crystal at rev-vdW-DF2's lattice (a = 3.497 Å), and is 6.1 Å thick, with its lowest 50% of atoms held. It's a magnet in rev-vdW-DF2, with up to 0.7 μB on an atom, and the learned potentials that proposed its structures take no spin. In rev-vdW-DF2's tests of this slab with Cl, CO and an adatom, a finer k-mesh than the energies' moved an energy of adsorption by up to 0.01 eV (0.8%), a wider cell (where the site was the same) by 0.007 eV (0.4%), and more held layers by 0.01 eV (0.6%), where the percentages are of those energies' mean size. r²SCAN+rVV10 makes the clean slab a stronger magnet than rev-vdW-DF2 does (0.81 μB an atom against 0.65), and can stand apart on it: counted from CH₄ and H₂, it puts a C atom 0.48 eV higher, against at most 0.13 on the pure metals without spin.", "method": "Plane-wave PAW DFT in our DFT code. rev-vdW-DF2 made the structures and vibrations, from starts that learned potentials proposed, and r²SCAN+rVV10, optB88-vdW and RPBE are single points on those structures. optB88-vdW is close kin to rev-vdW-DF2, so their agreement shows little, and RPBE has no dispersion, so it binds large fragments too weakly. A star marks what is adsorbed. Each fragment is alone in its cell on a clean face, where a film that grows is crowded and rough. Energies are electronic, with no zero-point energy unless they say so. The slab is Ni64, with its lowest 32 atoms held, in a cell of 0.85 nm² by 22.5 Å, with a dipole correction. Its k-mesh is 2×2 shifted for structures and 3×3 shifted for energies, which are extrapolated from a Gaussian smearing of 0.2 eV. Each energy had a search for lower electronic states. rev-vdW-DF2's also tested for a magnet, and the other methods have spin only where it found one. Wavenumbers are with the slab held still, so by the reduced mass the stretch of a bond to one of its atoms is too low, by up to about half where that atom is much the lighter. Reactants and products are each at their lowest found, and apart, from runs that aren't among those timed here. Atoms count as bonded within 1.22 times the sum of their covalent radii plus 0.1 Å, and hollows of different stacking aren't told apart.", "search": "The learned potential PET-MAD began 18 scans and 40 guesses with the bonds half made, and refined the lowest, which it also tried at 24 other places. Another learned potential climbed from 32 copies of the lowest tops. DFT tried 2 of the lowest paths, and a lower one may exist. Moves between sites and conformers are taken to be faster than the step. One calculator jumped between all these structures, which is the likely cause of any warning on its trajectory's energy.", "known_errors": ["Against 15 barriers of small molecules on Ru, Rh, Ir and NiAl, derived from measurements (three are those of functionals that match molecular beams, one of them RPBE), the mean absolute error was 0.41 eV (46% of the mean size) in rev-vdW-DF2, 0.50 (55%) in r²SCAN+rVV10, 0.35 (39%) in optB88-vdW and 0.16 (18%) in RPBE. On average rev-vdW-DF2 put the 7 from the gas 0.56 eV (77%) too low, the 5 splittings on the surface 0.29 eV (31%) too low and the 3 recombinations 0.28 eV (22%) too high. In rev-vdW-DF2, 29 differences between them of over 0.2 eV (0.87 on average) were 58% off, and 86% had the right sign. So rev-vdW-DF2 missed our pass mark (0.2 eV and 25%, with differences under 50% off and 85% right in sign). RPBE met it. Trends between faces are barely tested. No measured case had a halogen, a precursor or a large ligand, or was on Mo or a silicide.", "A random 162 steps were searched again on PET-MAD alone, about three times as hard and from another seed. In rev-vdW-DF2 its top was over 0.1 eV lower (about 14% of a typical barrier) in 24, and that much higher in 11. Only 10 of the lower ones were converged saddles that lead to the products, and those were at most 0.5 eV lower.", "As a test of the program alone, VASP made r²SCAN+rVV10 single points on the same structures for 1099 steps of smaller fragments without spin. Its barriers differed from our DFT code's by a mean 0.004 eV (0.6% of their mean size), and by at most 0.03."], "outcome": "The top is a saddle that was converged on DFT's forces, with a negative curvature along its mode. DFT relaxations from its two sides gave the structures before and after it. Those could stop at 0.05 eV/Å, so either may be a shelf and no true minimum.", "top_above_the_reactants_eV": {"rev-vdW-DF2": 1.65, "r²SCAN+rVV10": 1.7, "optB88-vdW": 1.65, "RPBE": 1.72, "range": "0.07 eV, 4% of their mean size (0.05 eV without RPBE)"}, "reaction_energy_eV": {"rev-vdW-DF2": 0.43, "r²SCAN+rVV10": 0.33, "optB88-vdW": 0.5, "RPBE": 0.63, "range": "0.30 eV, 63% of their mean size (0.17 eV without RPBE)", "signs": "agree"}, "rates": {"about": "By transition-state theory, at kT/h over the highest in free energy of the top and the two sides, with no tunnelling, diffusion or count of equivalent paths. Where two fragments meet, a constant is per site, and is to be multiplied by both coverages. The adsorbate's atoms vibrate harmonically on a rigid slab, with imaginary modes and those under 50 cm⁻¹ raised to that, which understates the entropy of what is loosely bound.", "°C": [200, 300, 400], "forward": {"rev-vdW-DF2_zero_point_change_to_the_top_eV": -0.1, "rev-vdW-DF2_prefactor_over_the_top_at_300_°C_per_s": "7.5e+12", "log10_rate_constant_per_s": {"rev-vdW-DF2": [-3.7, -0.8, 1.3], "r²SCAN+rVV10": [-4.3, -1.2, 0.9], "optB88-vdW": [-3.7, -0.8, 1.3], "RPBE": [-4.5, -1.4, 0.8], "range": [0.8, 0.6, 0.5], "range_without_RPBE": [0.6, 0.4, 0.4]}}, "backward": {"rev-vdW-DF2_zero_point_change_to_the_top_eV": 0.03, "rev-vdW-DF2_prefactor_over_the_top_at_300_°C_per_s": "1.9e+13", "log10_rate_constant_per_s": {"rev-vdW-DF2": [-0.2, 2.2, 3.9], "r²SCAN+rVV10": [-1.7, 0.9, 2.8], "optB88-vdW": [0.6, 2.8, 4.4], "RPBE": [1.2, 3.3, 4.8], "range": [2.9, 2.4, 2.0], "range_without_RPBE": [2.3, 1.9, 1.6]}}}, "in_rev-vdW-DF2": {"apart": {"CH3N*": "N to 3 Ni", "CH3*": "C to 3 Ni", "N*": "N to 3 Ni"}, "along_the_path": {"before": {"eV_against_the_top_on_the_structures_mesh": -1.62, "parting_C1–N5_Å": 1.46, "bonded": "N to 3 Ni"}, "top": {"eV_against_the_top_on_the_structures_mesh": 0.0, "parting_C1–N5_Å": 1.99, "bonded": "C to 1 Ni; N to 3 Ni"}, "after": {"eV_against_the_top_on_the_structures_mesh": -0.88, "parting_C1–N5_Å": 2.95, "bonded": "C to 2 Ni; N to 3 Ni"}}, "at_the_top": {"bonds_to_the_slab_Å": {"C1–Ni(s)": [2.13], "N5–Ni(s)": [1.77, 1.78, 1.79]}, "own_bonds_Å": {"C1–H2": 1.11, "C1–H3": 1.09, "C1–H4": 1.09}, "bader_charge_e": -0.68, "bader_charges_e": {"C1": -0.07, "H2": 0.05, "H3": 0.06, "H4": 0.06, "N5": -0.76}, "work_function_eV": {"clean": 5.33, "with_it": 4.93}, "d_band_centre_of_the_bonded_atoms_when_clean_eV": -1.46, "moment_of_the_cell_μB": {"clean": 41.45, "with_it": 39.97}, "largest_move_of_a_slab_atom_Å": 0.25, "wavenumbers_cm-1": "424i 106 150 297 362 493 505 698 817 1122 1359 1379 2879 3055 3131", "structure_Å": "C1 0.00 0.00 2.37; H2 0.00 -1.10 2.24; H3 0.92 0.35 2.85; H4 -0.91 0.34 2.86; N5 -0.02 1.55 1.12; Ni(s) -0.02 -0.01 0.24; Ni(s) 1.26 2.21 0.08; Ni(s) -1.30 2.21 0.08"}}, "run_times": ["a search for a fragment's poses with the learned potential PET-MAD (69 atoms): 160 s on 16 vCPUs (Intel Xeon).", "a search for a step's saddles with the learned potential PET-MAD (69 atoms): 955 s on 16 vCPUs (AMD EPYC).", "rev-vdW-DF2 search for a saddle and its ends in our DFT code, with the learned potential PET-MAD choosing the steps (69 atoms): 1,048 s on 16 vCPUs (Intel Xeon).", "rev-vdW-DF2 relaxation of a slab in our DFT code (64 atoms): 78 s on 16 vCPUs (AMD EPYC).", "rev-vdW-DF2 single point on a slab in our DFT code, with a search for lower electronic states, 3 runs (64 to 69 atoms): 145 to 193 s each on 16 vCPUs (AMD EPYC, Intel Xeon).", "r²SCAN+rVV10 single point on a slab in our DFT code, with a search for lower electronic states, 2 runs (64 to 69 atoms): 384 to 550 s each on 16 vCPUs (AMD EPYC, Intel Xeon).", "optB88-vdW single point on a slab in our DFT code, with a search for lower electronic states, 2 runs (64 to 69 atoms): 158 to 159 s each on 16 vCPUs (AMD EPYC).", "RPBE single point on a slab in our DFT code, with a search for lower electronic states, 2 runs (64 to 69 atoms): 183 to 316 s each on 16 vCPUs (AMD EPYC, Intel Xeon).", "searches for saddles and their ends with a learned potential, and not DFT (69 atoms): 21 s on one shared H100.", "rev-vdW-DF2 force constants of an adsorbate by finite differences in our DFT code (69 atoms): 971 s on 16 vCPUs (Intel Xeon)."]}